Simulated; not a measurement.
{"formula": "V2Co3Ru", "space_group": "Cmmm", "property": "electric field gradients and quadrupole couplings", "method": {"name": "r²SCAN", "program": "dft", "known_error": "In our tests on 74 crystals, none a known magnet or with a U, 83 quadrupole couplings lay typically 10% from the measured ones, but small ones can be far off, and in four salts with nearly degenerate d orbitals Fe's Mössbauer splittings were mostly 1.6 to 3 times too large."}, "notes": ["The gradients are for atoms at rest. Vzz is the tensor's principal value of largest size. A coupling is the size of eQVzz/h, for the isotope's tabulated quadrupole moment Q (Stone, IAEA, INDC(NDS)-0833, 2021). A site's number counts its element's sites in the structure's order.", "The gradients are those of the magnetic state, whose order, uneven filling of the orbitals or slight distortion can give a site a gradient or an asymmetry that the structure's symmetry forbids. Where it makes a site's atoms differ, the largest is given. An NQR line leaves out the hyperfine field of that order, which would split it.", "The remaining notes are on the crystal's structure and ground state.", "r²SCAN puts the magnetic metals Cr, Fe and Co too low in energy beside many of their compounds, so one that has been made can seem unstable, most of all where that element is among its competing phases.", "r²SCAN can give a metal moments that are too large, or that the real one lacks, and can choose the wrong order."], "caution": "Some of these results are doubtful; see the notes after them.", "values": {"sites": {"V": {"Vzz_1e21_V_per_m2": 1.56, "asymmetry": 0.39, "Vzz_axis": "along c", "isotope": "51V", "quadrupole_coupling_size_MHz": 1.97, "highest_NQR_line_MHz": 0.415}, "Co1": {"Vzz_1e21_V_per_m2": 1.47, "asymmetry": 0.85, "isotope": "59Co", "quadrupole_coupling_size_MHz": 15.0, "highest_NQR_line_MHz": 2.96}, "Co2": {"Vzz_1e21_V_per_m2": 1.07, "asymmetry": 0.24, "isotope": "59Co", "quadrupole_coupling_size_MHz": 10.9, "highest_NQR_line_MHz": 2.32}, "Ru": {"Vzz_1e21_V_per_m2": 0.88, "asymmetry": 0.57, "isotope": "101Ru", "quadrupole_coupling_size_MHz": 9.77, "highest_NQR_line_MHz": 2.77}}}, "structure": {"cell": {"a": 3.649, "b": 11.065, "c": 3.531}, "sites": [["V", "4i", 0, 0.3374, 0], ["Co", "2c", 0.5, 0, 0.5], ["Co", "4j", 0, 0.167, 0.5], ["Ru", "2a", 0, 0, 0]], "relaxed_in": "r²SCAN", "starting_structure": "a calculated one from the Alexandria database"}, "ground_state": {"method": "r²SCAN", "program": "dft", "energy_above_hull_meV_per_atom": 107, "magnetic_order": "antiferromagnetic"}, "notes_on_the_results": {"notes": ["By Löwdin's projections, V's d orbitals hold 3.98 electrons, and dxy + dx²−y² − (dxz + dyz)/2 − dz² is +0.10, with z along the axis of Vzz. These counts move charge from anions to cations, so they compare only between sites with like neighbours, and to about 0.03 electron. A positive imbalance makes Vzz more positive, but uneven p orbitals, which aren't counted, often outweigh it.", "At Co1, Co2 and Ru, a coarser mesh of k-points may change the gradient by up to a quarter, or by 0.04 × 10²¹ V/m² where it is small.", "Where the asymmetry is near 1, Vzz's sign and axis say little."]}, "run_times": {"this_property": ["r²SCAN single point with electric field gradients, 2 runs (12 atoms, spin-polarised): 33 s (768 k-points) and 53 s (1,296 k-points) on 16 vCPUs (AMD EPYC).", "r²SCAN single point (12 atoms, 768 k-points, spin-polarised): 40 s on 16 vCPUs (AMD EPYC).", "Together these used 34 vCPU-minutes."]}}